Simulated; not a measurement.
{"fragment": "Al(N(CH3)2)(CH3)2", "formula": "AlC4H12N", "face": "Mo(110)", "about": "Part of a network of reactions for the thermal atomic layer deposition of Mo on itself. The slab was cut from the crystal at rev-vdW-DF2's lattice (a = 3.149 Å), and is 6.7 Å thick, with its lowest 50% of atoms held. In rev-vdW-DF2's tests of this slab with Cl, CO and an adatom, a finer k-mesh than the energies' moved an energy of adsorption by up to 0.03 eV (1.5%), a wider cell (where the site was the same) by 0.02 eV (0.8%), and more held layers by 0.02 eV (0.9%), where the percentages are of those energies' mean size. ", "method": "Plane-wave PAW DFT. rev-vdW-DF2 made the structures and vibrations, from starts that learned potentials proposed, and r²SCAN+rVV10, optB88-vdW and RPBE are single points on those structures. optB88-vdW is close kin to rev-vdW-DF2, so their agreement shows little, and RPBE has no dispersion, so it binds large fragments too weakly. A star marks what is adsorbed. Each fragment is alone in its cell on a clean face, where a film that grows is crowded and rough. Energies are electronic, with no zero-point energy unless they say so. The slab is Mo64, with its lowest 32 atoms held, in a cell of 1.12 nm² by 25 Å, with a dipole correction. Its k-mesh is 2×2 shifted for structures and 3×3 for energies, which are extrapolated from a Gaussian smearing of 0.2 eV. Each energy had a search for lower electronic states. rev-vdW-DF2's also tested for a magnet, and the other methods have spin only where it found one. Free molecules and solids were relaxed in rev-vdW-DF2 too, in cells and meshes of their own, and each method has one cutoff for them and the slab. Atoms count as bonded within 1.22 times the sum of their covalent radii plus 0.1 Å, and hollows of different stacking aren't told apart. Wavenumbers are with the slab held still, so by the reduced mass the stretch of a bond to one of its atoms is too low, by up to about half where that atom is much the lighter.", "search": "The learned potential PET-MAD relaxed 112 starts, which were made by docking it at random sites. It then tried 96 changes to the lowest. Another learned potential relaxed 144 more starts. DFT relaxed 5 of the proposed structures.", "known_errors": ["Against 9 binding energies of H, O and small molecules on Ru, Rh and Ir, derived from measurements, the mean absolute error was 0.33 eV (29% of the mean size) in rev-vdW-DF2, 0.49 (43%) in r²SCAN+rVV10, 0.33 (29%) in optB88-vdW and 0.29 (25%) in RPBE. In rev-vdW-DF2, all of them were too strong. RPBE's error is mostly that of NH₃ and two alkanes, which it binds too weakly or not at all. In rev-vdW-DF2, 7 differences between them of over 0.2 eV (0.61 on average) were 25% off, and 100% had the right sign. So rev-vdW-DF2 missed our pass mark (0.2 eV and 25%, with differences under 50% off and 85% right in sign). Trends between faces are barely tested. No measured case had a halogen, a precursor or a large ligand, or was on Mo or a compound.", "In all 26 whole reactions that were checked against tabulated enthalpies (of metal halides, carbonyls and RuO₄), all four methods put the way from the gaseous precursor to the film too far uphill, by a mean 1.6 to 1.9 eV a molecule (47% to 57% of the mean size). Their spread doesn't show this error, and how it's shared among the steps is unknown.", "A random 75 early fragments were searched again, about three times as hard and from another seed. In rev-vdW-DF2 that found a state over 0.1 eV lower (3% of a mean formation energy) in 6 of them, by at most 0.8 eV. The larger ones among them had had about 50 to 65 starts on PET-MAD, where later ones have 112."], "first_starts_that_became_something_else_on_PET-MAD": {"Al(N(CH3)2)(CH3)* + CH3*": 7, "Al(CH3)2* + N(CH3)2*": 1, "Al(CH3)* + N(CH3)2* + CH3*": 1}, "adsorption_energy_eV": {"reaction": "Al(N(CH3)2)(CH3)2(g) → Al(N(CH3)2)(CH3)2*", "rev-vdW-DF2": -2.44, "r²SCAN+rVV10": -2.76, "optB88-vdW": -2.42, "RPBE": -0.86, "range": "1.90 eV, 90% of their mean size (0.34 eV without RPBE)", "signs": "agree"}, "formation_energy_eV": {"reaction": "Al(solid) + 4 CH4(g) + NH3(g) → Al(N(CH3)2)(CH3)2* + 3.5 H2(g)", "rev-vdW-DF2": 0.4, "r²SCAN+rVV10": 0.45, "optB88-vdW": 0.19, "RPBE": 2.54, "range": "2.35 eV, 263% of their mean size (0.26 eV without RPBE)", "signs": "agree"}, "desorption": {"about": "Whole, by detailed balance with an ideal gas, assuming that every collision sticks with no barrier, on 15 sites a nm². It may react sooner. The adsorbate's atoms vibrate harmonically on a rigid slab, with imaginary modes and those under 50 cm⁻¹ raised to that, which understates the entropy of what is loosely bound.", "°C": [200, 300, 400], "rev-vdW-DF2_zero_point_change_on_adsorbing_eV": -0.02, "free_energy_of_adsorption_at_10_Pa_eV": {"rev-vdW-DF2": [-0.99, -0.69, -0.39], "r²SCAN+rVV10": [-1.31, -1.0, -0.7], "optB88-vdW": [-0.97, -0.66, -0.36], "RPBE": [0.59, 0.9, 1.2]}, "log10_rate_constant_per_s": {"rev-vdW-DF2": [-6.7, -2.2, 0.9], "r²SCAN+rVV10": [-10.0, -5.0, -1.4], "optB88-vdW": [-6.4, -2.0, 1.1], "RPBE": [10.2, 11.8, 12.8], "range": [20.2, 16.8, 14.2], "range_without_RPBE": [3.6, 3.0, 2.5]}}, "in_rev-vdW-DF2": {"bonded": "Al to 3 Mo; C to 1 Mo; N to 1 Mo", "bonds_to_the_slab_Å": {"Al1–Mo(s)": [2.77, 2.8, 2.84], "C2–Mo(s)": [2.54], "N14–Mo(s)": [2.24]}, "own_bonds_Å": {"Al1–C2": 2.04, "Al1–C6": 1.98, "Al1–N14": 1.97, "C10–N14": 1.47, "N14–C15": 1.46}, "bader_charge_e": -0.24, "bader_charges_e": {"Al1": 1.94, "C2": -0.75, "C6": -0.69, "C10": 0.3, "N14": -1.3, "C15": 0.3}, "work_function_eV": {"clean": 4.84, "with_it": 4.15}, "d_band_centre_of_the_bonded_atoms_when_clean_eV": -0.21, "largest_move_of_a_slab_atom_Å": 0.14, "wavenumbers_cm-1": "66 72 85 99 125 154 165 171 177 196 216 253 272 306 311 319 415 485 509 523 600 621 646 678 904 1011 1052 1098 1108 1159 1188 1199 1306 1360 1375 1385 1387 1390 1402 1408 1431 1443 2658 2709 2749 2878 2889 2907 2926 2959 2972 2990 2994 3017", "poses_and_their_eV_above_it_on_the_structures_mesh": [["Al to 3 Mo; N to 1 Mo", -0.01], ["Al to 3 Mo; C to 1 Mo; N to 1 Mo", 0.0], ["Al to 3 Mo; C to 1 Mo; N to 1 Mo", 0.03]], "structure_Å": "Al1 0.00 0.00 2.32; C2 1.69 1.09 2.67; H3 1.34 1.86 3.37; H4 2.42 1.65 2.03; H5 2.30 0.35 3.21; C6 -0.20 -1.45 3.66; H7 0.71 -2.07 3.67; H8 -1.05 -2.11 3.47; H9 -0.32 -1.00 4.66; C10 -2.76 0.63 2.92; H11 -2.76 0.73 4.02; H12 -3.68 1.15 2.55; H13 -2.85 -0.44 2.66; N14 -1.55 1.22 2.33; C15 -1.41 2.58 2.85; H16 -2.24 3.24 2.48; H17 -1.48 2.60 3.96; H18 -0.45 3.03 2.55; Mo(s) -0.44 -1.58 -0.01; Mo(s) -1.35 1.02 0.12; Mo(s) 1.41 1.05 0.14"}, "doubts": ["Some of these results are doubtful; see the notes after them."], "notes_on_the_results": {"doubts": ["In DFT 1 of its 5 starts didn't stay whole, and the lowest of those became Al(N(CH3)2)(CH3)* + CH3*, so this minimum may be a high and short-lived one, whose energy is no guide to how strongly the face binds it."]}, "run_times": ["a search for a fragment's poses with the learned potential PET-MAD (82 atoms): 497 s on 16 vCPUs (Intel Xeon).", "relaxations with a learned potential, and not DFT (82 atoms): 29 s on one shared H100.", "rev-vdW-DF2 relaxation of a slab, 6 runs (64 to 82 atoms): 29 to 554 s each on 16 vCPUs (AMD EPYC, Intel Xeon).", "rev-vdW-DF2 single point on a slab, with a search for lower electronic states, 4 runs (64 to 82 atoms): 20 to 1,019 s each on 16 vCPUs (AMD EPYC, Intel Xeon).", "r²SCAN+rVV10 single point on a slab, with a search for lower electronic states, 2 runs (64 to 82 atoms): 166 to 712 s each on 16 vCPUs (AMD EPYC, Intel Xeon).", "optB88-vdW single point on a slab, with a search for lower electronic states, 2 runs (64 to 82 atoms): 41 to 54 s each on 16 vCPUs (AMD EPYC).", "RPBE single point on a slab, with a search for lower electronic states, 2 runs (64 to 82 atoms): 45 to 99 s each on 16 vCPUs (AMD EPYC, Intel Xeon).", "rev-vdW-DF2 force constants of an adsorbate by finite differences in the DFT code, 3 runs (82 atoms): 1,014 to 1,332 s each on 16 vCPUs (Intel Xeon)."]}